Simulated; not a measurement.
{"formula": "Hf2RhIr", "space_group": "Cmcm", "property": "Mössbauer parameters", "of": {"nucleus": "193Ir"}, "method": {"name": "r²SCAN", "program": "dft", "known_error": "These runs use's own PAW data, which differ from the ground state's."}, "notes": ["Spin–orbit coupling is left out, which can move the gradients at and beside Hf and Ir. In our tests it moved some heavy elements' by next to nothing, and Bi's in Bi₂Se₃ by over half.", "Where the asymmetry is near 1, the signs and Vzz's axis say little."], "structure": {"cell": {"a": 3.308, "b": 19.48, "c": 4.384}, "sites": [["Hf", "4c", 0, 0.0608, 0.25], ["Hf", "4c", 0, 0.8061, 0.25], ["Rh", "4c", 0, 0.6685, 0.25], ["Ir", "4c", 0, 0.4423, 0.25]], "relaxed_in": "r²SCAN", "starting_structure": "a calculated one from the Open Quantum Materials Database"}, "values": {"sites": {"Ir": {"isomer_shift_mm_per_s": 1.16, "quadrupole_splitting_mm_per_s": 2.65, "Vzz_1e21_V_per_m2": 15.1, "asymmetry": 0.95, "Vzz_axis": "along a"}}}, "ground_state": {"method": "r²SCAN", "program": "dft", "energy_above_hull_meV_per_atom": 43, "magnetic_order": "none"}, "notes_on_the_results": {"notes": ["The parameters are for atoms at rest. Velocities are for the γ ray of 73 keV. The splitting has the sign of eQVzz, for the ground level's tabulated quadrupole moment Q of +751 mb (Stone, IAEA, INDC(NDS)-0833, 2021).", "By Löwdin's projections in the DFT code, Ir's d orbitals hold 8.00 electrons, and dxy + dx²−y² − (dxz + dyz)/2 − dz² is −0.06, with z along the axis of Vzz. These counts move charge from anions to cations, so they compare only between sites with like neighbours, and to about 0.03 electron. A positive imbalance makes Vzz more positive, but uneven p orbitals, which aren't counted, often outweigh it.", "The isomer shift is against Ir metal, from the density at the nucleus by a straight line that is fitted to the measured shifts of 7 sites. So few sites make the known error itself unsure, and five of them are complex ions, which we calculated in salts of our own choice.", "The remaining notes are on the crystal's structure and ground state.", "The crystal lies 43 meV per atom above another structure of this formula, one from OQMD in space group Cmcm too but with its atoms arranged differently."]}, "run_times": {"this_property": ["r²SCAN single point with electric field gradients (8 atoms, 2,750 k-points): 34 s on 16 vCPUs (Intel Xeon).", "r²SCAN single point with electric field gradients on a coarser k-mesh as a check (8 atoms, 1,440 k-points): 2.1 min on 4 vCPUs (Intel Xeon).", "r²SCAN single point (8 atoms, 640 k-points): 97 s on 4 vCPUs (Intel Xeon).", "Together these used 24 vCPU-minutes."]}}